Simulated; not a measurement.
{"formula": "Ag3VS4", "space_group": "C2/c", "property": "relaxed structure and formation energy", "method": {"name": "r²SCAN", "program": "dft", "known_error": "On compounds other than oxides and halides in our tests, it missed measured formation enthalpies by 0.06 eV per atom and volumes by 1.6% on average. Its competing phases and elements may have used any of our builds. Put on one zero, their energies agreed within 0.13 meV per atom in nine of ten, but about one magnetic run in fifty ended in another state."}, "notes": ["The hull is built from a list of measured and predicted phases of these elements, in the same method. Most of those were relaxed by a learned potential and then loosely by DFT, which in a few left the potential's cell as it was.", "In our tests the cohesive energies of 22 transition metals missed by 0.4 eV per atom on average, and a compound carries its elements' errors in proportion.", "A label such as Ag1 counts that element's sites, in the structure's order.", "The formation energy is relative to fcc Ag, bcc V and orthorhombic S₈.", "r²SCAN puts Cu's and Ag's filled d levels too high, so such a compound's gap is typically 0.6 to 1.1 eV too narrow, and can close."], "caution": "Some of these results are doubtful; see the notes after them.", "values": {"formation_energy_eV_per_atom": -0.429, "energy_above_hull_meV_per_atom": 67, "cohesive_energy_eV_per_atom": 3.57, "band_gap_eV": 0.63, "gap_is_direct": false, "least_direct_gap_eV": 0.94, "density_g_per_cm3": 4.71, "volume_Å3_per_atom": 22.14, "magnetic_order": "none", "dimensions_of_bonding": 3, "is_polar": false, "nearest_neighbours_Å": {"V–S": 2.13, "Ag–S": 2.42}, "neighbours": {"Ag1": "4 S (2 at 2.42 and 2 at 3.18 Å, the nearest two 180° apart) and 2 Ag at 3.19 Å [2 more S at 3.46 Å]", "Ag2": "4 S at 2.44 to 2.82 Å, 2 Ag at 3.06 and 3.19 Å and 1 V at 3.26 Å [AgS₄, with angles of 88 to 139°]", "V": "4 S (2 at 2.13 and 2 at 2.21 Å) and 2 Ag at 3.26 Å [VS₄ tetrahedron, angles 105 to 114°]", "S1": "1 V at 2.13 Å and 3 Ag (1 at 2.44, 1 at 2.82 and 1 at 3.18 Å)", "S2": "1 V at 2.21 Å and 3 Ag (1 at 2.42, 1 at 2.51 and 1 at 2.57 Å)"}, "lowest_mixture_of_other_formulas": [{"formula": "Ag7VS6", "space_group": "Pc", "share_of_atoms": 0.75, "formation_energy_eV_per_atom": -0.33, "structure_is_by_analogy": true}, {"formula": "VS4", "space_group": "C2/c", "share_of_atoms": 0.134, "formation_energy_eV_per_atom": -0.657, "structure_is_from": "the Materials Project"}, {"formula": "V5S8", "space_group": "C2/m", "share_of_atoms": 0.116, "formation_energy_eV_per_atom": -1.2, "structure_is_from": "the Materials Project"}], "energy_above_that_mixture_meV_per_atom": 45}, "structure": {"cell": {"a": 12.321, "b": 5.743, "c": 11.607, "beta": 120.37}, "sites": [["Ag", "4a", 0, 0, 0], ["Ag", "8f", 0.2228, -0.2855, 0.357], ["V", "4e", 0, 0.3258, 0.25], ["S", "8f", 0.0884, 0.4718, 0.9284], ["S", "8f", 0.1368, 0.1026, 0.2327]], "relaxed_in": "r²SCAN", "before_relaxation": {"source": "a calculated one from the Open Quantum Materials Database", "space_group": "C2/c", "cell": {"a": 11.962, "b": 5.703, "c": 11.864, "beta": 115.91}, "sites": [["Ag", "4a", 0, 0, 0], ["Ag", "8f", 0.2465, 0.0153, 0.3957], ["V", "4e", 0, 0.4197, 0.25], ["S", "8f", 0.1003, 0.3492, 0.9046], ["S", "8f", 0.1278, 0.2151, 0.1987]]}}, "notes_on_the_results": {"notes": ["DFT reaches this structure both by itself and after a learned potential has taken the relaxation's first steps. No distortion of lower symmetry was looked for, except any that an order of spins or orbitals brings, so the crystal may be unstable against one.", "With a gap as narrow as this crystal's, r²SCAN can put the wrong valley lowest, as it does in Ge.", "The crystal's relaxation moved far from the starting structure.", "Through its 4 S, each Ag shares edges with 2 Ag, and corners with 4 Ag (Ag–S–Ag 96 to 106°) and 4 V. Through its 4 S, V shares corners with 12 Ag.", "The crystal lies 67 meV per atom above another structure of this formula, one from our own calculations in space group Pmn2_1. That structure has a formation energy of −0.497 eV per atom and 21.9 Å³ per atom, and is listed with 16 atoms in its primitive cell. On its own mesh of k-points, that structure's gap is 0.9 eV in r²SCAN (a full calculation, which looks between those k-points, may find it up to 1 eV narrower, or closed).", "No lower state came from starting with parallel spins.", "The band gap is indirect, from a point near k = (0, 0.51, 0) to the zone-boundary point k = (1, 0, 0). The least direct gap lies at the zone-boundary point k = (1, 0, 0). Here k is in the reciprocal axes of the conventional cell."]}, "run_times": {"relaxation_and_ground_state": ["The learned potential PET-OMat, first guess at the structure, which DFT may not use (16 atoms): 15 s on 4 vCPUs (AMD EPYC).", "r²SCAN single point, 3 runs (16 atoms): from 10 s to 35 s (both of those: 30 k-points, spin-polarised) on 4 vCPUs, summing to 61 s.", "r²SCAN single point, 4 runs (16 atoms): from 7 s (48 k-points, spin-polarised, light settings) to 28 s (160 k-points) on 16 vCPUs (Intel Xeon), summing to 67 s.", "r²SCAN relaxation, 4 runs (16 atoms): from 3 s (30 k-points, 2 steps) to 31 s (64 k-points, 14 steps) on 16 vCPUs, summing to 77 s.", "r²SCAN single point with band energies, 3 runs (16 atoms, 72 k-points): from 5 s (bands at 26 k-points) to 21 s (bands at 141 k-points) on 16 vCPUs, summing to 31 s.", "Together these used 52 vCPU-minutes."]}}